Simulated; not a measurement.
{"material": "amorphous SiO₂/largely crystalline HfO₂ with an oxide layer of 75% In and 25% Sr", "family": "dipole layers between amorphous silica and largely crystalline hafnia", "design": {"dopant": "In", "codopant": "Sr", "share": 25}, "added_cations_1e14_per_cm2": {"In": 5.44, "Sr": 1.81}, "method": "Learned potentials made this structure. NEP89 quenched the two films, and PET-MAD relaxed them, and then, with every mass set to 25 u, melted the middle of the stack at 5000 K, held it at 3200 K for 4.5 ps, cooled it to 1400 K in 9 ps and then to 100 K, and relaxed it. r²SCAN at 500 eV (PAW, Γ point, dipole correction) then relaxed it for up to 12 steps, towards 0.12 eV/Å. Atoms tagged 0 stayed where the potentials put them, and those tagged 2 moved as one body. The undoped stacks' and crystalline oxides' values were calculated beforehand in the DFT code, with the same PAW files. A threshold shift is the vacuum step of a blank, which is the same stack with a layer of HfO₂, less this stack's.", "check_against_measurements": "This method missed its check: for six elements, differences between mean shifts were 0.32 V off, where 0.25 was allowed and predicting no change gives 0.44. That supports a large change's direction, and not its size. The other quantities are unchecked. No measured shift was compared for In. Measured with Sr alone, in other stacks: the most negative of five caps of unknown dose (Kirsch et al., Applied Physics Letters, 2008), whose shifts were 0.25 to 0.6 V in size (Sivasubramani et al., VLSI Symposium 2007).", "limits": "There is no silicon channel, gate metal or fixed charge, and the layer was put at the interface by hand. The potentials have no explicit long-range electrostatics. PET-MAD's energies favour large dipoles more than r²SCAN's do, so it probably exaggerates differences between layers. The slab's free faces can set its gap. The melt's height is fixed by an assumed volume for each oxide, which the added thickness mostly repeats.", "note": "This is one small glass. Its step scatters from glass to glass by 0.6 to 1.2 V, depending on the layer, so only the mean of many is a prediction. A state's shares are as the DFT code divides it among the atoms, and another division would give other shares.", "zero_of_the_shifts": "The blank only adds HfO₂ to HfO₂, which should shift nothing, yet its vacuum step lies 0.26 ± 0.05 V from that of the stack with no layer, for an unknown cause. So the zero of these shifts is unsure by about that much, and those from the blank were mostly more negative than the measured ones.", "threshold_shift_of_all_cells_V": {"mean": -0.549, "standard_error": 0.076, "cells": 127, "mean_from_the_stack_with_no_layer": -0.278}, "r2SCAN": {"vacuum_step_hafnia_less_silica_eV": -1.29, "slab_gap_eV": 3.139, "highest_filled_state_shares": {"Si": 0.0, "O": 0.94, "Hf": 0.03, "Sr": 0.0, "In": 0.02}, "lowest_empty_state_shares": {"Si": 0.03, "O": 0.56, "Hf": 0.04, "Sr": 0.01, "In": 0.35}, "threshold_shift_V": -0.337, "largest_force_left_eV_per_angstrom": 0.055, "dopants": {"In": {"effective_coordination_number": 4.09, "oxygen_bond_angstrom": 2.096, "share_of_its_oxygens_on_Si": 0.5, "share_of_its_oxygens_on_Hf": 0.45}, "Sr": {"effective_coordination_number": 6.05, "oxygen_bond_angstrom": 2.567, "share_of_its_oxygens_on_Si": 0.33, "share_of_its_oxygens_on_Hf": 0.67}}, "Si_O_Si_bridges": 42, "oxygens_on_one_Si": 12, "O_O_bonds": 0}, "structure_from_the_learned_potentials": {"cell_angstrom": [10.5, 10.5, 29.0], "elements": "Si Si O O Si O O Si O Si Si Si O O O O Si Si O O O O Si O O O O O Si O Si O O O O O Si O Si O Si O O O O O O O O O Si O Si Si Si Si O Si O O O O O Si Si O O O O O O Si O O O O O O Hf O O O O O Hf O O Hf O Hf O O Hf O O O Hf Hf O Hf Hf O O Hf O O O O Hf Hf O Hf Hf Hf O O O O Hf O O O O O O O Hf O Hf Hf O O Hf O O O O Hf Hf Hf O Hf O O O O Sr O O In In O Sr O In O In In O O In O O", "tags": "1001111011100101110100101010010110101001110001111110100011100001001110101122122121122222211111211212222112122221212111122211111121222121212111221111111111111111111", "positions_angstrom": [[3.743, 3.184, 13.363], [10.06, 7.42, 6.24], [2.42, 7.739, 7.379], [3.844, 8.091, 9.682], [10.325, 1.758, 16.292], [0.732, 3.57, 9.374], [6.604, 3.688, 10.453], [6.4, 3.985, 6.787], [6.943, 0.741, 10.985], [2.565, 0.698, 11.972], [7.669, 0.544, 12.44], [7.18, 6.887, 5.934], [9.618, 8.591, 7.292], [4.046, 0.101, 12.254], [2.889, 2.609, 8.303], [0.512, 9.733, 10.075], [10.484, 4.19, 10.668], [7.868, 3.645, 9.434], [6.654, 5.325, 5.844], [0.551, 5.6, 11.353], [2.307, 5.9, 5.583], [6.117, 7.909, 5.203], [5.293, 4.477, 10.914], [0.992, 3.598, 6.777], [4.065, 4.126, 9.958], [8.722, 7.001, 5.374], [10.275, 8.04, 12.048], [6.251, 1.048, 8.35], [8.091, 9.01, 7.657], [4.818, 3.936, 12.388], [3.432, 8.661, 8.229], [2.365, 0.97, 10.407], [1.256, 0.972, 16.365], [0.709, 1.144, 8.224], [8.372, 2.086, 9.3], [4.889, 4.062, 7.356], [0.302, 6.605, 12.622], [2.571, 5.163, 8.057], [4.986, 8.916, 5.828], [1.317, 10.271, 12.487], [1.571, 0.18, 9.223], [10.413, 2.447, 17.856], [0.806, 8.001, 5.336], [0.138, 6.085, 7.001], [6.625, 2.439, 6.206], [4.445, 9.278, 14.426], [9.158, 10.39, 12.104], [9.967, 5.61, 13.708], [0.01, 3.085, 11.833], [9.004, 4.56, 10.104], [4.392, 7.251, 10.944], [2.778, 10.134, 8.222], [0.029, 9.612, 11.664], [1.266, 2.675, 8.112], [3.678, 4.028, 8.423], [6.469, 0.862, 6.726], [5.528, 6.083, 10.751], [5.074, 9.559, 12.948], [6.622, 9.99, 13.169], [7.447, 4.266, 7.986], [7.717, 10.283, 6.67], [4.834, 8.659, 7.435], [3.55, 8.438, 5.142], [7.422, 0.752, 9.45], [1.484, 5.181, 6.831], [7.299, 7.582, 7.42], [7.693, 1.845, 13.37], [8.003, 9.743, 9.12], [9.066, 0.733, 16.148], [5.354, 0.035, 5.801], [5.101, 8.225, 12.042], [2.321, 7.546, 5.764], [0.08, 6.084, 18.153], [7.826, 0.831, 20.199], [3.681, 4.324, 23.807], [6.126, 7.818, 23.855], [7.864, 6.02, 18.301], [6.446, 6.066, 22.043], [7.563, 0.818, 22.323], [5.204, 2.64, 18.079], [3.725, 6.063, 21.847], [0.258, 8.02, 16.387], [2.542, 7.856, 20.125], [8.98, 9.566, 21.846], [7.564, 4.317, 22.329], [8.934, 7.818, 23.804], [3.68, 0.819, 23.798], [2.315, 7.815, 22.324], [6.121, 0.814, 23.848], [1.315, 4.392, 18.373], [5.071, 0.669, 19.627], [10.494, 9.667, 18.235], [9.168, 9.648, 19.817], [2.604, 6.106, 18.204], [8.928, 0.82, 23.799], [7.425, 7.923, 16.37], [1.172, 7.858, 18.454], [10.228, 6.066, 23.432], [10.326, 7.835, 19.942], [2.315, 4.317, 22.329], [4.98, 9.564, 23.426], [6.445, 2.568, 22.04], [1.2, 9.567, 22.045], [6.604, 4.307, 18.332], [7.773, 2.529, 18.245], [6.125, 4.313, 23.858], [5.151, 9.078, 17.743], [8.974, 2.571, 21.846], [4.977, 6.064, 23.434], [2.311, 0.818, 22.327], [3.724, 2.574, 21.848], [9.234, 6.013, 19.742], [7.566, 7.816, 22.328], [3.959, 2.59, 19.698], [1.196, 6.065, 22.038], [7.774, 9.613, 18.313], [5.35, 6.068, 18.033], [5.132, 7.799, 19.96], [9.137, 2.555, 19.73], [8.932, 4.324, 23.804], [3.728, 9.564, 21.842], [1.194, 2.566, 22.037], [2.608, 0.807, 20.167], [5.111, 4.34, 19.874], [2.582, 4.337, 20.131], [10.359, 4.219, 19.812], [1.317, 0.816, 18.543], [4.534, 6.457, 15.164], [10.227, 9.565, 23.434], [3.986, 6.06, 19.701], [0.876, 7.814, 23.854], [0.871, 0.818, 23.856], [4.977, 2.566, 23.433], [7.84, 7.821, 20.192], [0.875, 4.314, 23.855], [7.845, 4.278, 20.175], [3.684, 7.817, 23.797], [3.942, 9.456, 19.63], [10.226, 2.567, 23.431], [6.64, 7.708, 18.513], [6.167, 0.76, 16.317], [6.553, 0.905, 18.258], [6.451, 9.565, 22.035], [8.974, 6.068, 21.846], [3.126, 6.566, 11.629], [10.064, 2.85, 15.159], [3.697, 0.544, 16.023], [1.418, 7.031, 13.77], [4.516, 2.545, 14.622], [5.495, 8.143, 15.794], [0.359, 6.185, 15.599], [10.373, 0.91, 19.993], [4.032, 4.448, 16.338], [6.586, 4.043, 16.291], [6.839, 2.355, 15.156], [2.675, 4.347, 13.847], [3.352, 6.426, 13.593], [9.052, 9.238, 16.524], [2.536, 2.6, 18.216], [2.626, 2.12, 12.778], [0.577, 3.648, 13.66], [2.536, 9.624, 18.134], [1.415, 4.605, 16.308]]}, "structure_after_r2SCAN": {"cell_angstrom": [10.5, 10.5, 29.0], "elements": "Si Si O O Si O O Si O Si Si Si O O O O Si Si O O O O Si O O O O O Si O Si O O O O O Si O Si O Si O O O O O O O O O Si O Si Si Si Si O Si O O O O O Si Si O O O O O O Si O O O O O O Hf O O O O O Hf O O Hf O Hf O O Hf O O O Hf Hf O Hf Hf O O Hf O O O O Hf Hf O Hf Hf Hf O O O O Hf O O O O O O O Hf O Hf Hf O O Hf O O O O Hf Hf Hf O Hf O O O O Sr O O In In O Sr O In O In In O O In O O", "tags": "1001111011100101110100101010010110101001110001111110100011100001001110101122122121122222211111211212222112122221212111122211111121222121212111221111111111111111111", "positions_angstrom": [[3.896, 3.184, 13.306], [10.06, 7.42, 6.24], [2.42, 7.739, 7.379], [3.84, 8.081, 9.681], [10.306, 1.446, 16.139], [0.743, 3.561, 9.37], [6.636, 3.637, 10.386], [6.4, 3.985, 6.787], [7.016, 0.758, 10.952], [2.63, 0.706, 11.898], [7.728, 0.441, 12.384], [7.18, 6.887, 5.934], [9.618, 8.591, 7.292], [4.13, 0.075, 11.941], [2.889, 2.609, 8.303], [0.571, 9.682, 10.063], [10.543, 4.165, 10.698], [7.919, 3.618, 9.406], [6.654, 5.325, 5.844], [0.58, 5.615, 11.28], [2.307, 5.9, 5.583], [6.117, 7.909, 5.203], [5.36, 4.467, 10.855], [0.992, 3.598, 6.777], [4.094, 4.123, 9.945], [8.722, 7.001, 5.374], [10.385, 8.009, 12.087], [6.251, 1.048, 8.35], [8.091, 9.01, 7.657], [4.969, 3.904, 12.33], [3.432, 8.661, 8.229], [2.305, 1.05, 10.374], [1.202, 0.61, 16.25], [0.709, 1.144, 8.224], [8.422, 2.064, 9.214], [4.889, 4.062, 7.356], [0.37, 6.532, 12.608], [2.571, 5.163, 8.057], [4.986, 8.916, 5.828], [1.415, 10.251, 12.45], [1.569, 0.184, 9.212], [10.389, 2.135, 17.704], [0.806, 8.001, 5.336], [0.138, 6.085, 7.001], [6.625, 2.439, 6.206], [4.381, 9.537, 14.288], [9.223, 10.315, 12.063], [10.008, 5.51, 13.643], [0.184, 3.095, 11.882], [9.038, 4.485, 10.151], [4.383, 7.174, 10.898], [2.778, 10.134, 8.222], [0.117, 9.564, 11.658], [1.266, 2.675, 8.112], [3.678, 4.028, 8.423], [6.469, 0.862, 6.726], [5.586, 6.079, 10.67], [5.055, 9.577, 12.815], [6.648, 9.843, 13.004], [7.447, 4.266, 7.986], [7.717, 10.283, 6.67], [4.834, 8.659, 7.435], [3.55, 8.438, 5.142], [7.454, 0.755, 9.414], [1.484, 5.181, 6.831], [7.299, 7.582, 7.42], [7.719, 1.687, 13.369], [8.01, 9.733, 9.114], [9.02, 0.453, 16.014], [5.354, 0.035, 5.801], [4.974, 8.124, 12.103], [2.321, 7.546, 5.764], [0.092, 5.727, 17.973], [7.794, 0.463, 20.07], [3.659, 3.962, 23.677], [6.105, 7.456, 23.725], [7.868, 5.658, 18.16], [6.424, 5.704, 21.913], [7.541, 0.456, 22.193], [5.173, 2.18, 17.938], [3.704, 5.701, 21.716], [0.273, 7.766, 16.318], [2.542, 7.474, 19.998], [8.958, 9.204, 21.716], [7.542, 3.955, 22.199], [8.912, 7.457, 23.674], [3.658, 0.457, 23.668], [2.293, 7.453, 22.194], [6.1, 0.452, 23.718], [1.315, 4.01, 18.202], [5.055, 0.359, 19.673], [10.5, 9.321, 18.148], [9.169, 9.289, 19.705], [2.623, 5.735, 18.031], [8.906, 0.458, 23.669], [7.365, 7.714, 16.25], [1.192, 7.524, 18.336], [10.206, 5.704, 23.302], [10.327, 7.462, 19.802], [2.293, 3.956, 22.199], [4.958, 9.202, 23.296], [6.423, 2.206, 21.91], [1.178, 9.205, 21.915], [6.596, 3.928, 18.254], [7.733, 2.128, 18.129], [6.103, 3.951, 23.728], [5.25, 8.971, 17.804], [8.952, 2.21, 21.716], [4.955, 5.703, 23.304], [2.29, 0.456, 22.197], [3.703, 2.212, 21.718], [9.236, 5.658, 19.597], [7.544, 7.454, 22.198], [3.926, 2.221, 19.57], [1.174, 5.704, 21.907], [7.824, 9.274, 18.199], [5.362, 5.711, 17.979], [5.114, 7.44, 19.82], [9.119, 2.205, 19.591], [8.91, 3.962, 23.674], [3.706, 9.202, 21.712], [1.173, 2.205, 21.907], [2.567, 0.464, 20.039], [5.084, 3.943, 19.748], [2.549, 3.977, 19.972], [10.358, 3.872, 19.641], [1.289, 0.445, 18.417], [4.577, 6.81, 15.171], [10.205, 9.204, 23.304], [3.968, 5.702, 19.582], [0.855, 7.452, 23.724], [0.849, 0.456, 23.726], [4.955, 2.205, 23.303], [7.825, 7.461, 20.042], [0.853, 3.952, 23.724], [7.844, 3.922, 20.042], [3.662, 7.455, 23.667], [3.943, 9.124, 19.541], [10.204, 2.205, 23.301], [6.633, 7.348, 18.363], [6.167, 0.317, 16.178], [6.481, 0.479, 18.237], [6.429, 9.203, 21.905], [8.952, 5.706, 21.716], [3.172, 6.401, 11.578], [10.108, 2.509, 14.974], [3.628, 0.803, 15.949], [1.482, 6.901, 13.767], [4.664, 2.536, 14.564], [5.614, 8.601, 15.675], [0.343, 5.942, 15.553], [10.347, 0.579, 19.863], [4.182, 4.662, 16.114], [6.607, 3.763, 16.242], [6.902, 2.051, 15.182], [2.883, 4.374, 13.796], [3.47, 6.569, 13.549], [9.063, 8.955, 16.414], [2.514, 2.215, 18.055], [2.773, 2.069, 12.798], [0.776, 3.572, 13.746], [2.534, 9.264, 18.049], [1.415, 4.27, 16.069]]}, "run_times": ["melt and quench of 2 cells with the learned potential PET-MAD, 64 runs (163 atoms): 2,027 to 4,912 s each on 4 vCPUs (AMD EPYC, Intel Xeon).", "r²SCAN relaxation, 127 runs (163 atoms): 136 to 1,043 s each on 16 vCPUs (AMD EPYC, Intel Xeon).", "HSE06 single point, 4 runs (163 atoms): 420 to 833 s each on 16 vCPUs (AMD EPYC, Intel Xeon)."]}